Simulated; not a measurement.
{"formula": "AgBiSCl2", "space_group": "Cmcm", "property": "Seebeck coefficient against doping and temperature", "of": {"carriers": "holes"}, "method": {"name": "Boltzmann equation at a constant relaxation time, on HSE06's bands with spin–orbit coupling, as our own script fitted them to its levels and r²SCAN's", "program": "The DFT code and BoltzTraP2 26.3.1", "known_error": "In our tests on 16 doped crystals with gaps under 1 eV in r²SCAN, it missed 66 measured coefficients by 20 μV/K in the median, and nine in ten by under 70. Our checks add no k-points between the lines that a note describes, so a value can occasionally be off by several times what they show, above all where many bands cross near an edge, as in a supercell."}, "notes": ["Each mass is that of one parabolic band with as many holes and the same conductivity or Seebeck coefficient.", "The values without an axis are for grains of all orientations side by side.", "While one sign of carrier conducts, the coefficient depends on how the relaxation time changes with energy, and not on its length. The second set of values has scattering in proportion to the density of states, which in doped crystals missed measurements by more, nearly always falling short, and sometimes had the wrong sign.", "Doping only moves the Fermi level in the static crystal's bands, which is crude at 10²¹ per cm³. Phonon drag and polarons are left out, and whether the crystal can be so doped or so heated isn't calculated.", "The remaining notes are on the crystal's structure and ground state.", "r²SCAN puts Cu's and Ag's filled d levels too high, so such a compound's gap is typically 1 to 2 eV too narrow, and can close.", "With spin–orbit coupling a gap in r²SCAN is usually too narrow, so it needn't be nearer the real one than the gap without."], "caution": "Some of these results are doubtful; see the notes after them.", "structure": {"cell": {"a": 4.022, "b": 13.846, "c": 8.741}, "sites": [["Ag", "4a", 0, 0, 0], ["Bi", "4c", 0, 0.2911, 0.25], ["S", "4c", 0, 0.9186, 0.25], ["Cl", "8f", 0, 0.3427, 0.5614]], "relaxed_in": "r²SCAN", "starting_structure": "a measured one from the Crystallography Open Database"}, "values": {"net_doping_per_cm3": [1e+18, 1e+19, 1e+20, 1e+21], "seebeck_coefficient_microvolt_per_K": {"300 K": [535, 340, 175, 87], "600 K": [682, 484, 295, 137], "900 K": [745, 547, 352, 169]}, "seebeck_coefficient_with_scattering_by_density_of_states_microvolt_per_K": {"300 K": [457, 261, 84, 28], "600 K": [570, 373, 185, 77], "900 K": [652, 456, 264, 122]}, "seebeck_coefficient_by_axis_microvolt_per_K": {"a": {"300 K": [551, 357, 199, 85], "600 K": [697, 500, 308, 135], "900 K": [751, 555, 359, 172]}, "b": {"300 K": [518, 322, 151, 57], "600 K": [641, 444, 254, 102], "900 K": [707, 509, 314, 138]}, "c": {"300 K": [553, 359, 197, 105], "600 K": [712, 514, 324, 155], "900 K": [767, 569, 373, 182]}}, "conductivity_over_relaxation_time_1e18_per_ohm_m_s": {"300 K": [0.027, 0.26, 2.4, 18], "600 K": [0.02, 0.2, 2.0, 16], "900 K": [0.017, 0.17, 1.7, 15]}, "conductivity_over_relaxation_time_by_axis_1e18_per_ohm_m_s": {"a": {"300 K": [0.0092, 0.092, 0.9, 8.5], "600 K": [0.0083, 0.083, 0.82, 7.3], "900 K": [0.0074, 0.073, 0.73, 6.7]}, "b": {"300 K": [0.041, 0.4, 3.5, 17], "600 K": [0.024, 0.24, 2.2, 14], "900 K": [0.017, 0.17, 1.6, 12]}, "c": {"300 K": [0.03, 0.3, 3.0, 28], "600 K": [0.028, 0.28, 2.8, 27], "900 K": [0.027, 0.27, 2.7, 26]}}, "undoped_seebeck_coefficient_microvolt_per_K": {"900 K": -297}, "undoped_seebeck_coefficient_with_scattering_by_density_of_states_microvolt_per_K": {"900 K": -632}, "undoped_seebeck_coefficient_by_axis_microvolt_per_K": {"a": {"900 K": -832}, "b": {"900 K": 749}, "c": {"900 K": 165}}, "undoped_conductivity_over_relaxation_time_1e18_per_ohm_m_s": {"900 K": 0.00058}, "undoped_conductivity_over_relaxation_time_by_axis_1e18_per_ohm_m_s": {"a": {"900 K": 0.00094}, "b": {"900 K": 0.00023}, "c": {"900 K": 0.00057}}, "undoped_carriers_of_each_sign_per_cm3": {"900 K": 1.1e+16}, "fermi_level_below_the_valence_band_top_eV": {"300 K": [-0.09, -0.03, 0.05, 0.16], "600 K": [-0.26, -0.14, -0.02, 0.14], "900 K": [-0.46, -0.28, -0.1, 0.11]}, "conductivity_mass_in_electron_masses": {"300 K": [1.1, 1.1, 1.2, 1.6], "600 K": [1.4, 1.4, 1.4, 1.7], "900 K": [1.6, 1.6, 1.7, 1.9]}, "seebeck_mass_in_electron_masses": {"300 K": [1.4, 1.4, 1.7, 3.0], "600 K": [2.1, 2.2, 2.3, 2.7], "900 K": [2.3, 2.4, 2.4, 2.4]}, "highest_power_factor_over_relaxation_time_1e10_W_per_m_K2_s": {"300 K": 14, "600 K": 31, "900 K": 43}, "doping_at_that_power_factor_per_cm3": {"300 K": 8e+20, "600 K": 8e+20, "900 K": 1e+21}, "seebeck_coefficient_at_that_power_factor_microvolt_per_K": {"300 K": 96, "600 K": 149, "900 K": 169}, "with_a_coefficient_of_at_least_100_microvolt_per_K": {"highest_power_factor_over_relaxation_time_1e10_W_per_m_K2_s": {"300 K": 14}, "doping_at_that_power_factor_per_cm3": {"300 K": 7e+20}, "seebeck_coefficient_at_that_power_factor_microvolt_per_K": {"300 K": 101}}, "gap_of_these_bands_eV": 1.55}, "ground_state": {"method": "r²SCAN", "program": "dft", "energy_above_hull_meV_per_atom": 0, "magnetic_order": "none"}, "notes_on_the_results": {"notes": ["The bands are r²SCAN's, corrected by a fit to HSE06's own levels at 39 k-points. Near the edges the fit misses a point that is left out of it by about 1 meV, on average.", "The bands have a gap of 1.55 eV, against a gap of 0.92 eV in r²SCAN with spin–orbit coupling.", "Within 0.3 eV of their top, the valence bands have maxima at the zone-boundary point k = (0, 1, 0) (one valley) and at a point near k = (0.34, 0.01, 0) (2 valleys, 0.10 eV lower). Here k is in the reciprocal axes of the conventional cell. Valleys with a barrier of under 15 meV between them count as one. Where two bands cross, the interpolation can make the crossing look like a valley.", "The sums count the calculated bands' states within 1.2 eV of the band edges, with BoltzTraP2's limit on the Fermi function's argument (fd._FD_XMAX) set to 60. For the second set, our script finds the mean squared velocity at each energy in bins of 0.005 meV, on up to eight randomly shifted k-meshes.", "BoltzTraP2 interpolated the bands from 639 k-points that symmetry leaves distinct, and misses further points near the edges by about 1 meV. The crystal's lattice planes lie up to 8.7 Å apart, so each k-point near a band edge was put on a line of 12 across the zone, at right angles to those planes. As a check, the sums were repeated with lines of half as many, and with a Fourier series that is smoother from one line to the next, each time with other random shifts. That changes the given tables of Seebeck coefficients and conductivities by 3% or less, with a coefficient's size taken as at least 86 μV/K and at most 500.", "The undoped values hang on the gap, and the coefficient above all on the assumption that electrons and holes have the same relaxation time. At 900 K they hold only for a perfect crystal, since a real one's defects can outnumber so few carriers. At 300 and 600 K so few carriers cross the gap that they aren't given.", "The highest power factor is sought among the dopings of 10¹⁷ to 10²¹ per cm³ that give the coefficient the carriers' own sign, and leave the Fermi level within 0.5 eV of the gap. At 900 K it is still rising at one of those limits. At 300 K its coefficient is under 100 μV/K in size, so the carriers' own conduction of heat would leave a poor thermoelectric."]}, "run_times": {"this_property": ["r²SCAN+SOC single point with band energies, 6 runs (10 atoms, 40 k-points): from 12 s (bands at 40 k-points) to 48 s (bands at 86 k-points) on 16 vCPUs, summing to 2.2 min.", "r²SCAN+SOC single point with band energies (10 atoms, 40 k-points, bands at 4 k-points): 22 s on 4 vCPUs (Intel Xeon).", "Gaussian-process model of a hybrid's correction to the bands, 3 runs: 1 s each on 4 vCPUs, summing to 3 s.", "HSE06+SOC single point with band energies, 2 runs (10 atoms, 20 k-points, light settings): 65 s (bands at 12 k-points) and 3.0 min (bands at 18 k-points) on 16 vCPUs.", "r²SCAN+SOC single point with band energies, 3 runs (10 atoms, 40 k-points): from 65 s (bands at 132 k-points) to 68 s (bands at 131 k-points) on 16 vCPUs (Intel Xeon), summing to 3.3 min.", "BoltzTraP2, band interpolation and Boltzmann transport, 3 runs (10 atoms, 5 bands): from 9 s (639 irreducible k-points) to 14 s (440 irreducible k-points) on 4 vCPUs (AMD EPYC), summing to 36 s.", "BoltzTraP2, band interpolation and search for valleys (10 atoms, 5 bands, 250 irreducible k-points): 4 s on 4 vCPUs (AMD EPYC).", "Together these used 2.6 vCPU-hours."]}}